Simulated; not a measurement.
{"formula": "Zr4PtAu", "space_group": "P4/mcc", "property": "optical response and colour of a metal", "method": {"name": "r²SCAN", "program": "dft", "known_error": "In our tests on 21 metals, its reflectance near 633 nm missed the measured one by 4 percentage points in the median, but by 19 to 28 in copper, TiN and AuAl₂, and in an earlier test by 38 in VN."}, "notes": ["The spectrum is that of independent particles, without local fields or spin–orbit coupling. The free electrons' damping isn't calculated, but taken as 0.1 eV. The transitions between bands are smeared by 0.1 eV, and their lifetimes, which would smooth peaks and dips, are left out.", "A reflectance is a flat surface's at normal incidence, and the colour is that of its mirror reflection in daylight. They and ε are means over polarisations. The film is free-standing and has that mean ε, and the sunlight is AM1.5G. The sphere is far smaller than the wavelength, and a value for a range is a mean over photon energy.", "The lowest plasmon is taken as the first energy at which ε₁ rises through zero with an ε₂ under 2, or under 5 if that zero is sharp. The strongest peak of energy loss can lie far higher. Over 8 eV ε₁ often grazes zero, so the plasmon can be many eV wide, and another zero could have counted. Its energy hasn't been tested against measurement."], "values": {"unscreened_plasma_energy_of_free_electrons_eV": 2.48, "least_unscreened_plasma_energy_over_polarisations_eV": 2.2, "polarisation_of_plasmon_and_onset": "along c", "lowest_plasmon_eV": 14.8, "interband_onset_eV": null, "reflectance_percent": {"450 nm": 53, "550 nm": 59, "633 nm": 61, "650 nm": 62}, "permittivity_at_633_nm": {"ε1": -6.8, "ε2": 19}, "interband_ε2": {"0.5 eV": 140, "0.75 eV": 74, "1 eV": 52, "1.25 eV": 38, "1.5 eV": 30, "2 eV": 19, "3 eV": 12, "5 eV": 8.3}, "plasmonic_quality_−ε1/ε2_at_633_nm": 0.36, "colour_CIELAB": {"L*": 81, "a*": 0, "b*": 5, "C*": 5}, "sunlight_absorbed_by_an_opaque_piece_percent": 36, "daylight_through_a_10_nm_film_percent": 25, "width_of_hyperbolic_range_eV": 0.0, "absorption_of_a_small_sphere_in_water_um2_per_um3": {"400 to 700 nm": 18, "700 to 1350 nm": 4.2}, "mean_interband_ε2_from_800_to_2500_nm": 59}, "structure": {"cell": {"a": 6.727, "c": 5.507}, "sites": [["Zr", "8m", 0.1527, 0.3384, 0], ["Pt", "2a", 0, 0, 0.25], ["Au", "2c", 0.5, 0.5, 0.25]], "relaxed_in": "r²SCAN", "starting_structure": "a calculated one from the Alexandria database"}, "ground_state": {"method": "r²SCAN", "program": "dft", "energy_above_hull_meV_per_atom": 40, "magnetic_order": "none"}, "notes_on_the_results": {"notes": ["The free electrons' plasma energy is 2.48 eV (2.2 across c and 3.0 along c). The plasmon is given for light polarised along c, where the crystal conducts best. That polarisation's ε₁ first rises through zero at 3.96 eV, but with an ε₂ of 9.2 that is too damped to count as a plasmon. The lowest zero that is sharp, or has little loss, is the plasmon at 14.80 eV.", "For light polarised along c, the ε₂ of the transitions between bands is already over 1 at 0.3 eV, the lowest energy that is looked at, so no onset is given. A clear window, in which it stays under 1 just above the plasmon, is looked for only where the plasmon lies under 5 eV.", "At 633 nm, depending on the polarisation, it reflects 59% across c and 64% along c, a contrast of 5 points.", "The absorption of a small sphere of it in water has no strong, clear peak between 0.5 and 5 eV, but rises to 61 μm² per μm³ by 5 eV. The sphere's plasmon needs ε₁ near −3.5 and a small ε₂.", "From 6.56 eV to 6.88 eV, ε₁ is negative for one polarisation and positive for another, and that is the widest of several such stretches. But to count as hyperbolic it has to be larger in size than ε₂ in both, and no such range is 0.05 eV wide. Within that stretch it comes nearest at 6.72 eV, where ε is 0.40 + 5.9i across c and −1.7 + 3.1i along c."]}, "run_times": {"this_property": ["r²SCAN single point with independent-particle optics (12 atoms, 250 k-points, 209 bands, k·p interpolation between the k-points): 2.1 min on 4 vCPUs (AMD EPYC)."]}}